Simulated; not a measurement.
{"formula": "Ba3NiTa2O9", "space_group": "P-3m1", "property": "Raman spectrum", "method": {"name": "harmonic modes at Γ, from force constants by displacements in r²SCAN+U, and Raman tensors by perturbation theory in PBEsol, with Placzek's formula for a powder's areas at 532 nm and 300 K, off resonance", "program": "The DFT code, with our own scripts for the modes, their symmetries and their areas", "known_error": "In our tests on 11 magnets with a gap, ten of them with a U, half of 62 measured Raman lines were met within 1.2%, and nine in ten within 3.8%."}, "notes": ["Strongest means of largest area. Widths aren't calculated, and a narrow line may stand taller.", "At third order the DFT code takes a magnet only in a GGA without a U, whose gap is usually far too narrow, and the response may then be several times too large. So the lines' areas, the permittivity and any longitudinal frequency are unsettled, and nothing that rests on them counts as a value.", "Only a few kinds of bond are examined in naming a mode's motion, so it may also stretch others.", "The magnetic order has less symmetry than the atoms, and the modes are averaged over its domains, so any splitting that it causes is left out.", "Scattering by magnons is left out.", "The values leave out spin–orbit coupling.", "The remaining notes are on the crystal's structure and ground state.", "In our tests on oxides of divalent Mn or Ni, the gap in r²SCAN with a U was mostly too narrow, by up to 1.8 eV.", "r²SCAN+U can choose the wrong magnetic order, or give one to a crystal that really has none."], "caution": "Some of these results are doubtful; see the notes after them.", "structure": {"cell": {"a": 5.764, "c": 7.091}, "sites": [["Ba", "1a", 0, 0, 0], ["Ba", "2d", "1/3", "2/3", 0.3387], ["Ni", "1b", 0, 0, 0.5], ["Ta", "2d", "1/3", "2/3", 0.8233], ["O", "3e", 0.5, 0, 0], ["O", "6i", 0.1715, 0.8285, 0.6751]], "relaxed_in": "r²SCAN+U (U = 2.4 eV on Ni)", "starting_structure": "a measured one from the Crystallography Open Database"}, "values": {"lines_allowed_by_symmetry": 9, "strongest_line_cm-1": null, "strongest_line_percent_of_area": null, "strongest_line_efficiency_1e-9_per_cm_per_sr": null, "total_efficiency_1e-9_per_cm_per_sr": null, "lines": [{"frequency_cm-1": 101, "symmetry": "Eg", "area_percent_of_strongest": null, "kinetic_energy_and_motion": "Ba 85%"}, {"frequency_cm-1": 105, "symmetry": "A1g", "area_percent_of_strongest": null, "kinetic_energy_and_motion": "Ba 86%"}, {"frequency_cm-1": 160, "symmetry": "Eg", "area_percent_of_strongest": null, "kinetic_energy_and_motion": "Ta 47%, O 39%"}, {"frequency_cm-1": 213, "symmetry": "A1g", "area_percent_of_strongest": null, "kinetic_energy_and_motion": "Ta 79%"}, {"frequency_cm-1": 262, "symmetry": "Eg", "area_percent_of_strongest": null, "kinetic_energy_and_motion": "O 66%, Ta 33%"}, {"frequency_cm-1": 378, "symmetry": "Eg", "area_percent_of_strongest": null, "kinetic_energy_and_motion": "O 97%"}, {"frequency_cm-1": 426, "symmetry": "A1g", "area_percent_of_strongest": null, "kinetic_energy_and_motion": "O 94%"}, {"frequency_cm-1": 576, "symmetry": "Eg", "area_percent_of_strongest": null, "kinetic_energy_and_motion": "O 96%; stretches Ta–O"}, {"frequency_cm-1": 791, "symmetry": "A1g", "area_percent_of_strongest": null, "kinetic_energy_and_motion": "O 97%; stretches Ta–O"}], "optical_modes_by_where_symmetry_allows_them": {"Raman": "4A1g + 5Eg", "infrared": "7A2u + 9Eu", "neither Raman nor infrared": "2A1u + A2g"}, "mean_electronic_permittivity_in_PBEsol": null}, "ground_state": {"method": "r²SCAN+U", "program": "dft", "energy_above_hull_meV_per_atom": 0, "magnetic_order": "antiferromagnetic"}, "notes_on_the_results": {"notes": ["By the unsettled areas, the line of largest area, at 791 cm⁻¹ and of symmetry A1g, has an efficiency of 283 × 10⁻⁹ per cm and steradian, and 52% of the area of all the lines. Together, they have 549 × 10⁻⁹ per cm and steradian.", "In the vibration at 791 cm⁻¹, with the largest move of an atom taken as 0.1 Å, the first-order changes of length include −0.01 to +0.10 Å for Ta–O (1.93 to 2.08 Å long, and changing most at 1.93) and −0.10 Å for Ni–O (2.11 Å long).", "For the three strongest lines by the unsettled areas, the sites with at least 15% of the kinetic energy are: O2 (97%) in the A1g line at 791 cm⁻¹; Ba2 (86%) in the A1g line at 105 cm⁻¹; O2 (97%) in the Eg line at 378 cm⁻¹. An element's sites are numbered in the structure's order.", "With a least direct gap of only 1.46 eV in PBEsol, the Raman strengths are rough, and in our test a gap of 1.2 eV gave ZnO the wrong strongest line. They grow fast as a gap narrows, so any error in the gap shows in them, and a laser of 2.33 eV that is near the real gap, or above it, gives other strengths, by resonance.", "A separate calculation of its harmonic spectrum, by frozen waves, found no imaginary mode at its own wavevectors."]}, "run_times": {"this_property": ["r²SCAN+U finite-difference Γ-point phonons with their ground state (30 atoms, 24 k-points, spin-polarised): 26 min on 16 vCPUs (AMD EPYC).", "PBEsol single point (30 atoms, 24 k-points, spin-polarised): 20 s on 4 vCPUs (AMD EPYC).", "PBEsol single point (30 atoms, 96 k-points, spin-polarised): 23 s on 16 vCPUs (AMD EPYC).", "PBEsol DFPT Raman tensors and χ⁽²⁾ with their ground state (30 atoms, 48 k-points, 144-point k-mesh for the field's response in a reduced basis, spin-polarised): 57 min on 32 vCPUs (AMD EPYC).", "PBEsol single point with band energies, 2 runs (30 atoms, 96 k-points, spin-polarised): 35 s (bands at 42 k-points) and 48 s (bands at 74 k-points) on 16 vCPUs (AMD EPYC).", "Together these used 38 vCPU-hours."]}}